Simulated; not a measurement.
{"formula": "Hf2RhIrBi2", "space_group": "Pm", "property": "spin–orbit splittings at the band edges", "method": {"name": "r²SCAN with spin–orbit coupling", "program": "dft", "known_error": "In our tests on 11 semiconductors with no atom heavier than tellurium, r²SCAN's split-off energies were typically 5% under the measured ones (in Carrier and Wei, arXiv:cond-mat/0403409), while its gaps are usually too narrow, and its spin splittings have had only one test against measurement (Sakano et al., arXiv:1205.3005)."}, "notes": ["The bands, and so the gap, were made self-consistent with spin–orbit coupling, with no atom moved.", "Coordinates of k are in the reciprocal axes of the conventional cell.", "The remaining notes are on the crystal's structure and ground state.", "The ground state's band edges weren't searched for again with spin–orbit coupling, so its gap with that may be too wide. The ground state's two gaps alone don't show whether spin–orbit coupling has inverted the bands.", "Without spin–orbit coupling, the gap in r²SCAN of a compound of Pb, Bi or Po can be far wider than the real one, as it is in PbTe and Bi₂Te₃."], "caution": "Some of these results are doubtful; see the notes after them.", "structure": {"cell": {"a": 7.838, "b": 4.524, "c": 15.002, "beta": 100.01}, "sites": [["Hf", "1a", 0, 0, 0], ["Hf", "1a", 0.2493, 0, 0.7494], ["Hf", "1a", 0.498, 0, 0.4985], ["Hf", "1a", 0.7487, 0, 0.2492], ["Hf", "1b", 0.2466, 0.5, 0.2482], ["Hf", "1b", 0.4956, 0.5, 0.9982], ["Hf", "1b", 0.7458, 0.5, 0.7485], ["Hf", "1b", 0.9968, 0.5, 0.4984], ["Rh", "1a", 0.4352, 0, 0.3105], ["Rh", "1a", 0.6852, 0, 0.0618], ["Rh", "1a", 0.9348, 0, 0.8116], ["Rh", "1b", 0.9346, 0.5, 0.3106], ["Ir", "1a", 0.1852, 0, 0.5613], ["Ir", "1b", 0.1856, 0.5, 0.0617], ["Ir", "1b", 0.4354, 0.5, 0.8114], ["Ir", "1b", 0.6849, 0.5, 0.5614], ["Bi", "1a", 0.1224, 0, 0.3722], ["Bi", "1a", 0.3764, 0, 0.1248], ["Bi", "1a", 0.6266, 0, 0.8756], ["Bi", "1a", 0.8735, 0, 0.6254], ["Bi", "1b", 0.1188, 0.5, 0.8727], ["Bi", "1b", 0.3718, 0.5, 0.6234], ["Bi", "1b", 0.6217, 0.5, 0.3721], ["Bi", "1b", 0.8694, 0.5, 0.1239]], "relaxed_in": "r²SCAN", "starting_structure": "a calculated one from the Open Quantum Materials Database"}, "values": {"r²SCAN_gap_without_the_coupling_eV": 0.14, "r²SCAN_gap_with_the_coupling_eV": 0.1, "valence_top_at": "near k = (0.04, 0, −0.04)", "conduction_bottom_at": "Γ", "valence_spin_splitting_meV": 14, "conduction_spin_splitting_meV": 0, "conduction_spin_splitting_coefficient_α_eV_Å": 0.13}, "ground_state": {"method": "r²SCAN", "program": "dft", "energy_above_hull_meV_per_atom": 0, "magnetic_order": "none"}, "notes_on_the_results": {"notes": ["In so narrow a gap the coupling may have inverted the bands, which this calculation doesn't check.", "r²SCAN's gap with the coupling, 0.10 eV, is well under HSE06's with spin–orbit coupling, 0.35, which can make the spin splittings many times too large.", "Without the coupling, the valence edge at Γ has three levels within 1.9 meV. With it, the second pair of levels there lies 1.5 meV lower than the first, and the third 269 meV lower. The closest fit to one threefold level has a split-off energy of 268 meV. That doesn't count as a value, since the coupling may have carried them past the other edge.", "Without the coupling, the conduction edge isn't a threefold level that lies clear of the other bands, so it gets no split-off energy.", "Spins at the valence edge: the band's two branches lie 14 meV apart. The edge lies 0.035 Å⁻¹ from Γ, where time reversal makes them meet, and 2.8 meV higher than the band there. At Γ the level is fourfold, or nearly, so no one linear coefficient describes it. In the directions that were tried, a step of 0.004 Å⁻¹ parts the two levels nearest the gap as an α of up to 0.19 eV Å would, which doesn't count.", "Spins at the conduction edge: the band's two branches lie within 1 meV of each other. Near Γ they part by 2αk, with a linear coefficient α of 0.13 eV Å along [3 0 −2], under 0.05 along [0 1 0], and next to nothing at right angles to both. The spins mix Rashba's pattern with Dresselhaus's. Their component along any one axis makes up at most 88% of their squared length, with each direction of k weighted by its splitting squared. Rashba's pattern makes up 24% of the spins' squared length, with the same weights."]}, "run_times": {"this_property": ["r²SCAN+SOC single point with band energies (24 atoms, 36 k-points, with a search for the band edges over many further k-points): 4.1 min on 16 vCPUs (AMD EPYC)."]}}